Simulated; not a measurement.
{"material": "amorphous SiO₂/largely crystalline HfO₂ with an oxide layer of Gd, at 10.9×10¹⁴ cations/cm²", "family": "thinner and thicker dipole layers between amorphous silica and largely crystalline hafnia", "design": {"dopant": "Gd", "codopant": null, "share": 50, "cations": 12}, "added_cations_1e14_per_cm2": {"Gd": 10.88}, "method": "Learned potentials made this structure. NEP89 quenched the two films, and PET-MAD relaxed them, and then, with every mass set to 25 u, melted the middle of the stack at 5000 K, held it at 3200 K for 4.5 ps, cooled it to 1400 K in 9 ps and then to 100 K, and relaxed it. r²SCAN in VASP at 420 eV (PAW, Γ point, dipole correction) then relaxed it for up to 12 steps, towards 0.12 eV/Å. Atoms tagged 0 stayed where the potentials put them, and those tagged 2 moved as one body. A threshold shift is the vacuum step of a blank, which is the same stack with a layer of HfO₂, less this stack's. The learned potential is poor for open 4f shells, so it melted Y in place of Gd, and only the DFT relaxation tells the two apart. There Gd is trivalent, with its 4f electrons held in the core, so their levels are left out of the gap. Our DFT code has no PAW file of Eu, Gd or Yb with 4f in the core, so VASP calculated these cells. The undoped ones are our DFT code's. The blank's layer has as many cations as this one. What HSE06 adds to the blank is taken from a blank with eight. No cell was tested for whether bonds still join the silica to the hafnia.", "check_against_measurements": "At this dose the method failed its check. With La, Al and Y, mean shifts from the blank were 0.37 V off, where predicting no shift gives 0.29, though the three came out in the measured order. From the stack with no layer, which wasn't the check's zero, they were 0.20 V off. The measured values were interpolated or scaled from other doses, and the other elements and quantities are unchecked at this one. Measured with Gd alone, in other stacks: about −0.35 V from a cap of unknown dose, though +0.11 V without the gate's silicon overlayer (Caraveo-Frescas et al., Applied Physics Letters, 2012).", "limits": "There is no silicon channel, gate metal or fixed charge, and the layer was put at the interface by hand. The potentials have no explicit long-range electrostatics. PET-MAD's energies favour large dipoles more than r²SCAN's do, so it probably exaggerates differences between layers. The slab's free faces can set its gap. The melt's height is fixed by an assumed volume for each oxide, which the added thickness mostly repeats.", "note": "This is one small glass. Its step scatters from glass to glass by 0.6 to 1.2 V, depending on the layer, so only the mean of many is a prediction. A state's shares are of its weight inside VASP's PAW spheres, and another division would give other shares.", "zero_of_the_shifts": "The blank only adds HfO₂ to HfO₂, which should shift nothing, yet its vacuum step lies 0.41 ± 0.05 V from that of the stack with no layer, for an unknown cause. So the zero of these shifts is unsure by about that much, and those from the blank were mostly more negative than the measured ones.", "threshold_shift_of_all_cells_V": {"mean": -0.701, "standard_error": 0.078, "cells": 128, "mean_from_the_stack_with_no_layer": -0.291}, "r2SCAN": {"vacuum_step_hafnia_less_silica_eV": -0.731, "slab_gap_eV": 4.13, "highest_filled_state_shares": {"O": 0.91, "Si": 0.0, "Hf": 0.07, "Gd": 0.02}, "lowest_empty_state_shares": {"O": 0.19, "Si": 0.01, "Hf": 0.56, "Gd": 0.24}, "threshold_shift_V": -0.318, "largest_force_left_eV_per_angstrom": 0.27, "dopants": {"Gd": {"effective_coordination_number": 5.43, "oxygen_bond_angstrom": 2.294, "share_of_its_oxygens_on_Si": 0.46, "share_of_its_oxygens_on_Hf": 0.51}}, "Si_O_Si_bridges": 40, "oxygens_on_one_Si": 16, "O_O_bonds": 0}, "structure_from_the_learned_potentials": {"cell_angstrom": [10.5, 10.5, 31.0], "elements": "O O Si O O Si O O O O Si Si O Si O O Si Si Si O Si O O O Si Si O O O O Si Si O O O O Si O O O O O Si O Si Si O Si O O O O Si O O O O O O O O Si O Si Si Si O O Si O O O O O Hf O O O O O O Hf Hf Hf Hf O Hf Hf O O O O O O O Hf O Hf O O O O O O Hf O Hf Hf O O Hf O Hf O O O O O Hf Hf Hf O O Hf O O O Hf O O O Hf Hf O O Hf O O O O Hf Hf O O O Gd O O O Gd Gd O O Gd O O Gd O O Gd Gd Gd O O Gd O O O Gd O Gd O Gd O", "tags": "100111001101111001110010100101000110100000010100001100010110011111110101211221212111122111112222212112211222112221221111111122221112212212112222111111111111111111111111111111", "positions_angstrom": [[9.348, 8.942, 15.21], [4.109, 6.675, 7.575], [1.584, 4.051, 8.098], [6.924, 4.964, 13.809], [3.394, 2.233, 10.096], [3.056, 3.684, 10.702], [2.352, 7.379, 5.821], [8.678, 5.124, 7.715], [10.201, 1.737, 11.484], [8.766, 3.341, 9.796], [1.629, 8.667, 6.542], [7.938, 5.134, 12.611], [9.243, 9.704, 17.784], [1.636, 8.848, 9.752], [7.33, 8.015, 16.907], [1.655, 8.47, 8.168], [7.398, 9.168, 8.631], [3.706, 7.471, 11.658], [8.849, 2.507, 11.181], [5.046, 2.834, 14.542], [3.836, 0.393, 6.4], [2.869, 3.189, 7.63], [2.452, 3.59, 12.177], [0.127, 3.354, 7.934], [3.876, 1.692, 14.651], [7.943, 5.652, 6.351], [7.91, 9.407, 5.531], [0.334, 8.833, 10.654], [6.96, 10.434, 7.711], [2.712, 7.806, 10.448], [5.672, 6.67, 7.994], [6.789, 10.482, 6.09], [5.194, 10.15, 5.85], [2.18, 10.398, 9.792], [0.771, 4.755, 14.08], [5.534, 3.272, 6.756], [10.484, 6.179, 14.007], [0.074, 8.82, 6.054], [6.182, 8.06, 8.69], [6.534, 6.389, 6.663], [7.602, 4.289, 5.478], [2.514, 9.981, 6.148], [3.943, 3.288, 6.4], [4.604, 0.075, 10.585], [9.007, 8.393, 6.257], [5.655, 7.847, 16.955], [3.984, 0.674, 8.005], [2.973, 6.073, 6.569], [8.116, 2.613, 7.381], [3.692, 1.853, 5.646], [6.104, 10.141, 12.543], [1.963, 4.347, 9.68], [9.042, 3.619, 8.229], [3.614, 4.779, 5.746], [7.008, 1.477, 5.446], [5.109, 7.002, 11.008], [8.846, 6.849, 5.704], [4.509, 4.458, 10.933], [9.211, 6.144, 12.931], [8.65, 8.45, 7.855], [5.913, 5.393, 8.962], [3.519, 0.744, 9.546], [7.581, 1.465, 11.349], [7.464, 10.368, 11.577], [4.519, 10.353, 12.178], [5.672, 5.536, 10.566], [8.588, 3.606, 12.403], [3.819, 8.91, 12.538], [7.038, 2.917, 6.215], [7.602, 9.618, 10.165], [1.665, 5.462, 7.32], [3.354, 6.499, 12.88], [0.431, 5.971, 25.548], [1.587, 1.155, 17.968], [2.644, 4.059, 21.455], [8.071, 7.712, 23.539], [5.351, 0.716, 23.734], [8.94, 7.524, 19.605], [8.115, 2.46, 25.494], [3.456, 7.088, 19.564], [0.426, 2.471, 25.553], [7.212, 10.05, 18.344], [2.806, 7.798, 21.296], [10.345, 5.892, 19.798], [5.112, 5.799, 19.774], [0.424, 9.473, 25.554], [6.823, 4.211, 25.121], [7.946, 7.809, 21.3], [9.335, 9.431, 21.854], [4.197, 1.035, 19.622], [6.096, 4.51, 21.13], [5.902, 4.112, 18.672], [8.071, 4.209, 23.536], [8.115, 9.457, 25.5], [5.35, 4.216, 23.731], [1.573, 7.722, 25.125], [0.1, 0.719, 23.737], [3.079, 0.662, 21.242], [2.821, 7.728, 23.538], [4.158, 2.457, 21.864], [7.643, 0.68, 15.473], [8.071, 0.708, 23.541], [5.35, 7.72, 23.733], [9.306, 2.566, 21.988], [5.288, 2.716, 20.004], [0.098, 7.721, 23.738], [4.235, 2.467, 24.02], [6.822, 7.712, 25.124], [7.398, 9.809, 20.276], [6.622, 1.364, 18.33], [1.571, 0.721, 25.128], [8.12, 5.956, 25.494], [9.486, 2.466, 24.023], [7.113, 2.209, 20.782], [5.674, 2.465, 25.548], [2.866, 9.473, 25.499], [0.378, 7.211, 18.086], [8.912, 4.36, 19.645], [7.997, 4.105, 21.452], [9.355, 7.824, 16.846], [0.61, 2.402, 19.048], [3.968, 9.423, 21.936], [0.905, 7.437, 20.812], [8.489, 0.808, 21.364], [2.822, 4.219, 23.535], [2.872, 5.971, 25.489], [2.869, 2.474, 25.497], [9.488, 5.965, 24.022], [9.864, 6.288, 15.555], [6.26, 7.183, 20.619], [3.696, 4.169, 19.783], [9.484, 9.468, 24.026], [6.82, 0.711, 25.126], [3.742, 5.955, 21.833], [5.678, 5.965, 25.545], [4.238, 5.968, 24.017], [8.95, 5.99, 21.767], [0.1, 4.216, 23.737], [0.933, 4.777, 20.992], [9.866, 0.941, 19.933], [1.576, 4.219, 25.123], [4.234, 9.469, 24.024], [5.673, 9.464, 25.552], [2.821, 0.725, 23.542], [1.759, 2.205, 20.811], [0.03, 9.283, 12.745], [0.812, 4.513, 18.264], [4.021, 0.557, 15.766], [5.289, 8.138, 15.388], [0.803, 2.41, 13.259], [9.91, 0.632, 15.893], [0.729, 0.311, 14.056], [9.705, 2.512, 14.765], [7.773, 3.197, 18.12], [2.127, 9.709, 20.176], [7.143, 5.443, 11.231], [7.219, 9.334, 14.612], [2.611, 8.523, 16.813], [8.428, 9.709, 12.682], [2.513, 6.504, 17.66], [10.261, 4.104, 16.17], [0.047, 9.238, 19.716], [2.518, 2.603, 14.766], [8.072, 4.099, 16.267], [3.376, 4.574, 14.009], [2.946, 5.991, 15.605], [5.408, 9.223, 17.858], [5.092, 6.551, 17.692], [3.054, 7.972, 14.742], [3.837, 0.938, 13.13], [7.357, 2.947, 14.624], [0.891, 7.496, 13.743], [3.368, 10.393, 17.73], [9.757, 2.328, 17.513]]}, "structure_after_r2SCAN": {"cell_angstrom": [10.5, 10.5, 31.0], "elements": "O O Si O O Si O O O O Si Si O Si O O Si Si Si O Si O O O Si Si O O O O Si Si O O O O Si O O O O O Si O Si Si O Si O O O O Si O O O O O O O O Si O Si Si Si O O Si O O O O O Hf O O O O O O Hf Hf Hf Hf O Hf Hf O O O O O O O Hf O Hf O O O O O O Hf O Hf Hf O O Hf O Hf O O O O O Hf Hf Hf O O Hf O O O Hf O O O Hf Hf O O Hf O O O O Hf Hf O O O Gd O O O Gd Gd O O Gd O O Gd O O Gd Gd Gd O O Gd O O O Gd O Gd O Gd O", "tags": "100111001101111001110010100101000110100000010100001100010110011111110101211221212111122111112222212112211222112221221111111122221112212212112222111111111111111111111111111111", "positions_angstrom": [[9.389, 8.536, 15.079], [4.109, 6.675, 7.575], [1.584, 4.051, 8.098], [6.423, 4.552, 13.62], [3.382, 2.172, 10.076], [3.066, 3.622, 10.701], [2.352, 7.379, 5.821], [8.678, 5.124, 7.715], [10.238, 1.808, 11.389], [8.713, 3.348, 9.789], [1.629, 8.667, 6.542], [7.662, 4.961, 12.681], [9.232, 9.322, 17.603], [1.6, 8.794, 9.753], [7.308, 7.565, 16.622], [1.655, 8.47, 8.168], [7.398, 9.168, 8.631], [3.687, 7.357, 11.592], [8.852, 2.514, 11.168], [5.228, 2.237, 14.618], [3.836, 0.393, 6.4], [2.869, 3.189, 7.63], [2.588, 3.484, 12.215], [0.127, 3.354, 7.934], [3.862, 1.35, 14.635], [7.943, 5.652, 6.351], [7.91, 9.407, 5.531], [0.25, 8.761, 10.573], [6.96, 10.434, 7.711], [2.621, 7.698, 10.445], [5.672, 6.67, 7.994], [6.789, 10.482, 6.09], [5.194, 10.15, 5.85], [2.201, 10.322, 9.849], [0.366, 4.318, 13.81], [5.534, 3.272, 6.756], [10.319, 5.823, 13.954], [0.074, 8.82, 6.054], [6.182, 8.06, 8.69], [6.534, 6.389, 6.663], [7.602, 4.289, 5.478], [2.514, 9.981, 6.148], [3.943, 3.288, 6.4], [4.645, 0.002, 10.536], [9.007, 8.393, 6.257], [5.642, 7.527, 16.753], [3.984, 0.674, 8.005], [2.973, 6.073, 6.569], [8.116, 2.613, 7.381], [3.692, 1.853, 5.646], [6.103, 10.076, 12.523], [1.973, 4.31, 9.69], [9.042, 3.619, 8.229], [3.614, 4.779, 5.746], [7.008, 1.477, 5.446], [5.091, 6.983, 10.892], [8.846, 6.849, 5.704], [4.533, 4.382, 10.893], [8.82, 6.023, 13.186], [8.65, 8.45, 7.855], [5.913, 5.393, 8.962], [3.524, 0.68, 9.547], [7.608, 1.432, 11.423], [7.48, 10.327, 11.588], [4.514, 10.224, 12.122], [5.65, 5.5, 10.541], [8.464, 3.532, 12.417], [3.83, 8.781, 12.461], [7.038, 2.917, 6.215], [7.618, 9.613, 10.161], [1.665, 5.462, 7.32], [3.434, 6.311, 12.765], [0.243, 5.669, 25.256], [1.346, 0.719, 17.603], [2.529, 3.753, 21.171], [7.884, 7.41, 23.247], [5.163, 0.415, 23.442], [8.777, 7.16, 19.312], [7.928, 2.158, 25.201], [3.318, 6.797, 19.318], [0.238, 2.169, 25.261], [7.158, 9.981, 17.884], [2.669, 7.502, 21.042], [10.208, 5.583, 19.64], [4.976, 5.528, 19.552], [0.236, 9.172, 25.262], [6.636, 3.91, 24.828], [7.793, 7.522, 20.994], [9.133, 9.129, 21.595], [4.044, 0.753, 19.371], [5.948, 4.214, 20.838], [5.74, 3.89, 18.401], [7.884, 3.907, 23.243], [7.928, 9.155, 25.207], [5.163, 3.915, 23.438], [1.386, 7.42, 24.833], [-0.087, 0.417, 23.445], [2.959, 0.38, 20.993], [2.633, 7.426, 23.246], [4.004, 2.165, 21.582], [7.57, 0.135, 15.76], [7.883, 0.406, 23.249], [5.163, 7.418, 23.44], [9.131, 2.267, 21.705], [5.171, 2.433, 19.694], [-0.089, 7.419, 23.446], [4.048, 2.165, 23.728], [6.634, 7.41, 24.832], [7.383, 9.565, 19.838], [6.438, 1.239, 18.155], [1.384, 0.42, 24.836], [7.933, 5.654, 25.202], [9.299, 2.164, 23.73], [6.92, 1.918, 20.592], [5.487, 2.163, 25.256], [2.679, 9.171, 25.206], [0.31, 6.794, 18.003], [8.749, 4.104, 19.384], [7.835, 3.792, 21.187], [9.306, 7.443, 16.785], [0.475, 2.021, 18.792], [3.818, 9.133, 21.667], [0.764, 7.145, 20.664], [8.295, 0.509, 21.079], [2.634, 3.918, 23.242], [2.684, 5.67, 25.197], [2.681, 2.173, 25.204], [9.301, 5.664, 23.73], [9.979, 5.927, 15.576], [6.082, 6.939, 20.408], [3.551, 3.907, 19.488], [9.297, 9.166, 23.733], [6.632, 0.41, 24.833], [3.598, 5.649, 21.561], [5.49, 5.663, 25.252], [4.051, 5.666, 23.724], [8.794, 5.695, 21.488], [-0.087, 3.914, 23.444], [0.813, 4.473, 20.788], [9.749, 0.651, 19.736], [1.388, 3.917, 24.831], [4.046, 9.167, 23.731], [5.486, 9.163, 25.259], [2.634, 0.424, 23.249], [1.643, 1.897, 20.51], [-0.012, 8.889, 12.735], [0.74, 4.044, 18.062], [3.786, 0.081, 15.602], [5.227, 7.8, 15.195], [1.017, 2.062, 13.144], [10.164, 0.164, 15.882], [0.968, -0.142, 13.924], [9.756, 1.904, 14.579], [7.616, 3.072, 17.757], [2.031, 9.419, 19.897], [7.092, 5.425, 11.248], [7.232, 8.924, 14.523], [2.424, 8.092, 16.685], [8.444, 9.678, 12.695], [2.402, 5.989, 17.456], [10.306, 3.655, 15.928], [-0.102, 8.945, 19.546], [2.671, 2.465, 14.752], [8.096, 3.76, 15.793], [3.948, 4.333, 13.886], [3.004, 5.619, 15.38], [5.442, 8.962, 17.576], [5.038, 6.278, 17.525], [2.953, 7.709, 14.607], [3.754, 0.811, 13.015], [7.446, 2.381, 14.326], [0.815, 7.028, 13.562], [3.223, 9.925, 17.642], [9.567, 1.954, 17.338]]}, "run_times": ["melt and quench of 2 cells with the learned potential PET-MAD, 64 runs (174 atoms): 2,160 to 6,438 s each on 4 vCPUs (AMD EPYC, Intel Xeon).", "r²SCAN relaxation in VASP, 128 runs (174 atoms): 1,332 to 7,507 s each on 16 vCPUs (AMD EPYC, Intel Xeon).", "HSE06 single point in VASP, 4 runs (174 atoms): 1,498 to 1,744 s each on 16 vCPUs (AMD EPYC)."]}